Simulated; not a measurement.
{"formula": "Cs", "space_group": "Fm-3m", "property": "relaxed structure and ground state", "method": {"name": "optB88-vdW", "program": "VASP 6.6.1", "in_general": "The crystal is relaxed with density functional theory in VASP, a plane-wave PAW code, using optB88-vdW, a nonlocal van der Waals functional, with spin. DFT starts from a learned potential's guess (PET-MAD or PET-OMat) where that lies near the starting structure, and from the starting structure too where the guess goes far. A few collinear magnetic orders are tried wherever a moment survives, and the relaxation keeps the starting symmetry unless such an order lowers it. All this is at 0 K, for perfectly ordered crystals, without zero-point energy, spin–orbit coupling or a Hubbard U. VASP gives the energies, forces and stresses, and our own optimiser moves the atoms and the cell, with the stress corrected for the finite cutoff."}, "values": {"volume_Å3_per_atom": 103.85, "density_g_per_cm3": 2.13, "formation_energy_eV_per_atom": 0.003, "band_gap_eV": 0.0, "magnetic_order": "none"}, "structure": {"cell": {"a": 7.461}, "sites": [["Cs", "4a", 0, 0, 0]], "relaxed_in": "optB88-vdW", "starting_structure": "a calculated one from the Materials Project", "before_relaxation": {"space_group": "Fm-3m", "cell": {"a": 7.897}, "sites": [["Cs", "4a", 0, 0, 0]]}}, "notes_on_the_results": {"notes": ["Relaxed Cs: space group Fm-3m, 1 atom in the primitive cell, 103.85 Å³ per atom, 2.13 g/cm³", "Neighbours: Cs has 12 Cs at 5.28 Å [cuboctahedron].", "Formation energy: 0.003 eV per atom, from bcc Cs (space group Im-3m).", "Magnetism: no moments survive from a start with parallel spins.", "Band gap (optB88-vdW): none, so it is a metal. The density of states at the Fermi level, averaged over about 0.1 eV, is 1.30 per eV per atom."]}, "run_times": {"this_calculation": ["VASP, optB88-vdW single point (1 atom, 4×4×4 k-mesh, spin-polarised, light settings): 16 s on 16 vCPUs (AMD EPYC).", "The learned potential PET-OMat, finite-difference Hessian to precondition DFT's relaxation, 2 runs (1 atom): 9 s each on 4 vCPUs (AMD EPYC).", "VASP, optB88-vdW relaxation, 2 runs (1 atom): 47 s (10×10×10 k-mesh, 3 steps) and 2.2 min (432 k-points, 5 steps) on 16 vCPUs (AMD EPYC).", "VASP, optB88-vdW single point with band energies (1 atom, 432 k-points, bands at 45 k-points): 20 s on 16 vCPUs (Intel Xeon).", "Together these used 59 vCPU-minutes."]}}